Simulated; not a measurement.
{"formula": "Mg2AgIn", "space_group": "P4/mmm", "property": "electric field gradients and quadrupole couplings", "method": {"name": "r²SCAN", "program": "dft", "known_error": "In our tests on 74 crystals, 83 quadrupole couplings of various elements lay typically 10% from the measured ones, and within 25% four times in five, though small ones can be far off."}, "notes": ["Spin–orbit coupling is left out, which can move the gradients at and beside In. In our tests it moved some heavy elements' by next to nothing, and Bi's in Bi₂Se₃ by over half."], "caution": "Some of these results are doubtful; see the notes after them.", "values": {"sites": null}, "structure": {"cell": {"a": 4.522, "c": 3.954}, "sites": [["Mg", "2e", 0, 0.5, 0.5], ["Ag", "1a", 0, 0, 0], ["In", "1c", 0.5, 0.5, 0]], "relaxed_in": "r²SCAN", "starting_structure": "a calculated one from the Alexandria database"}, "ground_state": {"method": "r²SCAN", "program": "dft", "energy_above_hull_meV_per_atom": 34, "magnetic_order": "none"}, "notes_on_the_results": {"notes": ["The gradients are for atoms at rest. Vzz is the tensor's principal value of largest size, in 10²¹ V/m², and η its asymmetry. C_Q is the size of eQVzz/h, for ¹¹⁵In, which has spin 9/2 and Q = +772 mb (Stone, IAEA, INDC(NDS)-0833, 2021). None is given as a value, since a gradient at In didn't settle.", "The gradient at In didn't settle, since its Vzz of about −0.11 changes by 0.09 on a coarser mesh of k-points.", "Vzz at other sites: Mg +0.33, Ag +1.52.", "At another element's site that isn't called unsure, a coarser mesh of k-points may change the gradient by up to a quarter, or by 0.04 × 10²¹ V/m² where it is small.", "The remaining notes are on the crystal's structure and ground state.", "The crystal's relaxation began in space group Cmmm with 4 atoms in the primitive cell, and ended within 0.03 Å of the higher symmetry of space group P4/mmm.", "Another structure of this formula, one from Alexandria in space group P4/mmm too but with its atoms arranged differently, lies 17 meV per atom below the crystal."]}, "run_times": {"this_property": ["r²SCAN single point with electric field gradients (4 atoms, 12,312 k-points): 18 s on 16 vCPUs (Intel Xeon).", "r²SCAN single point with electric field gradients (4 atoms, 4,732 k-points): 22 s on 4 vCPUs (Intel Xeon).", "Together these used 6.3 vCPU-minutes."]}}